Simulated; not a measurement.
{"formula": "CuI", "space_group": "P4/nmm", "property": "Bader charges", "method": {"name": "r²SCAN+rVV10, with Bader's analysis of the density", "program": "our DFT code", "known_error": "In our tests on over 100 crystals, our DFT code's and VASP's mean charges of an element differed by 0.01 e in the median, and by about 0.3 e at most, in perchlorates, where our DFT code's match a calculation with all the electrons."}, "notes": ["A Bader charge is not an oxidation state: in a salt it's usually smaller, and in an alloy it also counts how the atoms share the space.", "Our own script averages the atoms' charges, and gives any maximum of the density on a bond between two like atoms of a non-metal or metalloid to those atoms.", "The values leave out spin–orbit coupling.", "The remaining notes are on the crystal's structure and ground state.", "r²SCAN binds monovalent Cu in halides too weakly against divalent Cu and the metal, by 0.3 to 0.5 eV for each Cu atom in our tests against measurement. So it makes the real CuCl, CuBr and CuI unstable, and halides with less Cu too stable.", "r²SCAN+rVV10 puts Cu's and Ag's filled d levels too high, so such a compound's gap is typically 1 to 2 eV too narrow, and can close.", "With spin–orbit coupling a gap in r²SCAN+rVV10 is usually too narrow, so it needn't be nearer the real one than the gap without."], "caution": "The crystal's structure or ground state is in some doubt; see the notes after the results.", "values": {"mean_charges_e": {"Cu": 0.36, "I": -0.36}, "mean_basin_volumes_Å3": {"Cu": 14.4, "I": 37.8}}, "structure": {"origin_choice": 2, "cell": {"a": 4.055, "c": 6.353}, "sites": [["Cu", "2a", 0.75, 0.25, 0], ["I", "2c", 0.25, 0.25, 0.2665]], "relaxed_in": "r²SCAN+rVV10", "starting_structure": "a calculated one from the Materials Project"}, "ground_state": {"method": "r²SCAN+rVV10", "program": "our DFT code", "energy_above_hull_meV_per_atom": 27, "magnetic_order": "none"}, "notes_on_the_results": {"notes": ["The remaining notes are on the crystal's structure and ground state.", "Another structure of this formula, one from the Materials Project in space group P3m1, lies 13 meV per atom below the crystal."]}, "run_times": {"this_property": ["Our DFT code, r²SCAN+rVV10 single point with Bader charges (4 atoms, 384 k-points): 10 s on 4 vCPUs (Intel Xeon)."]}}